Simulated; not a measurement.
{"formula": "YCoGe", "space_group": "Pnma", "property": "electric field gradients and quadrupole couplings", "method": {"name": "r²SCAN", "program": "dft", "known_error": "In our tests on 74 crystals, none a known magnet or with a U, 83 quadrupole couplings lay typically 10% from the measured ones, but small ones can be far off, and in four salts with nearly degenerate d orbitals Fe's Mössbauer splittings were mostly 1.6 to 3 times too large."}, "notes": ["The gradients are for atoms at rest. Vzz is the tensor's principal value of largest size. A coupling is the size of eQVzz/h, for the isotope's tabulated quadrupole moment Q (Stone, IAEA, INDC(NDS)-0833, 2021).", "The gradients are those of the magnetic state, whose order, uneven filling of the orbitals or slight distortion can give a site a gradient or an asymmetry that the structure's symmetry forbids. Where it makes a site's atoms differ, the largest is given. An NQR line leaves out the hyperfine field of that order, which would split it.", "The remaining notes are on the crystal's structure and ground state.", "A real form can lie above another if it is made at high pressure or temperature. DFT can also misrank two forms, as r²SCAN puts rutile above anatase, and hcp Co above bcc.", "r²SCAN puts the magnetic metals Cr, Fe and Co too low in energy beside many of their compounds, so one that has been made can seem unstable, most of all where that element is among its competing phases.", "A non-collinear magnetic order, of which none was calculated, may be lower.", "r²SCAN can give a metal moments that are too large, or that the real one lacks, and can choose the wrong order."], "caution": "Some of these results are doubtful; see the notes after them.", "structure": {"cell": {"a": 6.978, "b": 4.244, "c": 7.235}, "sites": [["Y", "4c", 0.0136, 0.25, 0.2017], ["Co", "4c", 0.3448, 0.25, 0.9374], ["Ge", "4c", 0.2041, 0.25, 0.6003]], "relaxed_in": "r²SCAN", "starting_structure": "a calculated one from the Materials Project"}, "values": {"sites": {"Y": {"Vzz_1e21_V_per_m2": -3.94, "asymmetry": 0.65}, "Co": {"Vzz_1e21_V_per_m2": -5.13, "asymmetry": 0.68, "Vzz_axis": "at 68° to its shortest bond (to Ge)", "isotope": "59Co", "quadrupole_coupling_size_MHz": 52.1, "highest_NQR_line_MHz": 10.6}, "Ge": {"Vzz_1e21_V_per_m2": -4.36, "asymmetry": 0.44, "isotope": "73Ge", "quadrupole_coupling_size_MHz": 20.7, "highest_NQR_line_MHz": 3.39}}}, "ground_state": {"method": "r²SCAN", "program": "dft", "energy_above_hull_meV_per_atom": 26, "magnetic_order": "antiferromagnetic"}, "notes_on_the_results": {"notes": ["By Löwdin's projections, Co's d orbitals hold 7.84 electrons, and dxy + dx²−y² − (dxz + dyz)/2 − dz² is −0.17, with z along the axis of Vzz. These counts move charge from anions to cations, so they compare only between sites with like neighbours, and to about 0.03 electron. A positive imbalance makes Vzz more positive, but uneven p orbitals, which aren't counted, often outweigh it.", "At Y and Ge, a coarser mesh of k-points may change the gradient by up to a quarter, or by 0.04 × 10²¹ V/m² where it is small.", "The remaining notes are on the crystal's structure and ground state.", "Another structure of this formula, one built by analogy with a form of CeCoGe, in space group P4/nmm, lies 19 meV per atom below the crystal.", "In its magnetic order, a distortion strains the crystal by up to 0.4% and shifts atoms by up to 0.02 Å, which is averaged out in the structure that is given."]}, "run_times": {"this_property": ["r²SCAN single point with electric field gradients, 2 runs (24 atoms, spin-polarised): 53 s (200 k-points) and 2.3 min (450 k-points) on 16 vCPUs (AMD EPYC).", "r²SCAN single point (24 atoms, 216 k-points, spin-polarised): 87 s on 16 vCPUs (AMD EPYC).", "Together these used 74 vCPU-minutes."]}}